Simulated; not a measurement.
{"formula": "SrPbTi2O6", "space_group": "Amm2", "property": "effective masses", "method": {"name": "r²SCAN without spin–orbit coupling or phonons, as the bare bands' conductivity masses, averaged over each edge's carriers at 300 K", "program": "The DFT code and BoltzTraP2 26.3.1", "known_error": "In our tests against HSE06 with spin–orbit coupling, r²SCAN's mean masses were 8% off for the electrons of 12 semiconductors and 13% off for the holes of nine, which were mostly too light."}, "notes": ["A carrier's mass is the harmonic mean over directions.", "The distance to the next band is the least at one k-point, among the states within 0.1 eV of the edge.", "Values are capped at 50 mₑ. A heavier mass is only rough, and the interpolation's noise can make it far too light.", "Coordinates of k are in the reciprocal axes of the conventional cell.", "The remaining notes are on the crystal's structure and ground state.", "The gap in r²SCAN is typically 20 to 30% too narrow, by our tests."], "caution": "The crystal's structure or ground state is in some doubt; see the notes after the results.", "structure": {"cell": {"a": 3.898, "b": 7.788, "c": 8.167}, "sites": [["Sr", "2a", 0, 0, 0], ["Pb", "2a", 0, 0, 0.4799], ["Ti", "4e", 0.5, 0.2538, 0.2508], ["O", "2b", 0.5, 0, 0.2912], ["O", "2b", 0.5, 0, 0.7766], ["O", "4d", 0, 0.2434, 0.2827], ["O", "4e", 0.5, 0.2338, 0.0321]], "relaxed_in": "r²SCAN", "starting_structure": "a calculated one, made by putting other elements into a structure from the Materials Project or the Crystallography Open Database and relaxing it with the learned potential PET-OMat"}, "values": {"electron_mass_mₑ": 0.9, "electron_masses_by_direction_mₑ": {"along b": 0.6, "along a": 0.61, "along c": "over 50"}, "electron_density_of_states_mass_mₑ": 2.9, "effective_density_of_conduction_states_at_300_K_per_cm3": 1.2e+20, "conduction_bottom_at": "zone-boundary point k = (0, 0, 1)", "distance_to_the_next_conduction_band_eV": 0.6, "hole_mass_mₑ": 0.72, "hole_masses_by_direction_mₑ": {"along c": 0.49, "along b": 0.7, "along a": 1.4}, "hole_density_of_states_mass_mₑ": 0.78, "effective_density_of_valence_states_at_300_K_per_cm3": 1.7e+19, "valence_top_at": "zone-boundary point k = (0, 0, 1)", "distance_to_the_next_valence_band_eV": 1.08}, "ground_state": {"method": "r²SCAN", "program": "dft", "energy_above_hull_meV_per_atom": 6, "magnetic_order": "none"}, "notes_on_the_results": {"notes": ["Electrons, whose edge lies at the zone-boundary point k = (0, 0, 1): 0.60 mₑ along b, 0.61 along a and 280 along c, with a harmonic mean of 0.90. Their density-of-states mass, with all bands and valleys, is 2.87 mₑ. At the edge's own wavevector, the next band lies 0.83 eV higher. Among the states within 0.1 eV of the edge, that vertical distance falls to about 0.60 eV.", "The remaining notes are on the crystal's structure and ground state.", "The crystal's relaxation moved far from the starting structure."]}, "run_times": {"this_property": ["r²SCAN single point with band energies, 3 runs (10 atoms, 64 k-points): from 5 s (bands at 9 k-points) to 28 s (bands at 145 k-points) on 4 vCPUs, summing to 57 s.", "r²SCAN single point with band energies, 3 runs (10 atoms, 64 k-points): from 7 s (bands at 248 k-points) to 12 s (bands at 320 k-points) on 16 vCPUs, summing to 26 s.", "BoltzTraP2, band interpolation and Boltzmann transport (10 atoms, 2 bands, 450 irreducible k-points): 31 s on 4 vCPUs (AMD EPYC).", "Together these used 13 vCPU-minutes."]}}